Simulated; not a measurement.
{"formula": "Ca3Ni2Rh2As4", "space_group": "P-3m1", "property": "orbital make-up of the electronic states", "method": {"name": "r²SCAN, with Löwdin's projections of the states", "program": "our DFT code", "known_error": "In our tests on 61 crystals, our DFT code and VASP agreed within 0.05 eV on a centre and 1 point on a share nine times in ten, but another choice of orbitals often changes a share by 10 to 60% of itself, and typically moves a centre by 0.1 eV, or by 0.3 for an early metal's d and 0.7 for a metal's p."}, "notes": ["Our DFT code projects the states on free atoms' orbitals, made orthogonal by Löwdin's method, and our own script averages over energy, so counts and shares are approximate.", "A shell's centre is the mean energy of the middle 80% of its filled states, over all its element's atoms, and its marks are the means around their 10% and 90% points. Its count includes its share of the bonds, so a formally empty shell has one too.", "Energies are from the Fermi level, and states are counted down to −12 eV, or −17 for As 4s and As 4p. A shell may have gaps between its marks, so its centre is a mean and needn't be a level. Weight in a distant band can pull a mark far out, and the centre too.", "Densities of states are of both spins, and are converged to about 5%, except beside narrow peaks and in dips. Those at the Fermi level are averaged over about 0.1 eV, so beside a steep edge they take in its tail.", "The rest of the states lies in shells that aren't named, such as most elements' outer s, or in no orbital, as between the atoms. Most metals' empty p shells aren't projected on, so their neighbours' counts and shares take in part of that weight.", "The empty d shell of Ca is projected on for the shares, and not for the counts.", "The d shell of Ca is wide enough to take in part of the neighbours' states, so its weight at the Fermi level can be too high."], "structure": {"cell": {"a": 4.012, "c": 15.254}, "sites": [["Ca", "1a", 0, 0, 0], ["Ca", "2c", 0, 0, 0.2697], ["Ni", "2d", "1/3", "2/3", 0.1392], ["Rh", "2d", "1/3", "2/3", 0.559], ["As", "2d", "1/3", "2/3", 0.3989], ["As", "2d", "1/3", "2/3", 0.8638]], "relaxed_in": "r²SCAN", "starting_structure": "a calculated one from the Alexandria database"}, "values": {"filled_shells": {"Ni 3d": {"electrons_per_atom": 9.0, "centre_eV": -1.51, "lower_mark_eV": -3.2, "upper_mark_eV": -0.5}, "Rh 4d": {"electrons_per_atom": 8.4, "centre_eV": -2.87, "lower_mark_eV": -5.1, "upper_mark_eV": -1.0}, "As 4s": {"electrons_per_atom": 1.7, "centre_eV": -11.5, "lower_mark_eV": -12.2, "upper_mark_eV": -8.0}, "As 4p": {"electrons_per_atom": 4.1, "centre_eV": -3.58, "lower_mark_eV": -5.3, "upper_mark_eV": -0.8}}, "states_at_the_fermi_level_per_eV_per_atom": 0.64, "mean_states_per_eV_per_atom_in_ranges_from_the_fermi_level": {"−1.5 to 0 eV": 1.13, "−0.3 to 0 eV": 0.78, "0 to 0.3 eV": 0.47, "0 to 1.5 eV": 0.35}, "shares_at_the_fermi_level_percent": {"Ni 3d": 35, "As 4p": 29, "Rh 4d": 20, "Ca 3d": 11, "As 4s": 1, "the rest": 5}, "states_at_the_fermi_level_per_eV_per_atom_of_its_element": {"Ca 3d": 0.25, "Ni 3d": 1.23, "Rh 4d": 0.69, "As 4s": 0.024, "As 4p": 0.5}}, "ground_state": {"method": "r²SCAN", "program": "our DFT code", "energy_above_hull_meV_per_atom": 29, "magnetic_order": "none"}, "notes_on_the_results": {"notes": ["Within 1.5 eV of the Fermi level the density of states, per eV and atom and averaged over about 0.1 eV, is highest (2.99) at −1.45 eV. It stays above half of that from −1.63 to −1.27 eV, which reaches beyond those 1.5 eV. Within 1.5 eV of the Fermi level it is lowest (0.21) at +1.15 eV."]}, "run_times": {"this_property": ["Our DFT code, r²SCAN single point with density of states, 4 runs (11 atoms, 1,805-point k-mesh for the density of states, spin-polarised): from 48 s (300 k-points) to 2.2 min (900 k-points) on 16 vCPUs (AMD EPYC), summing to 5.8 min.", "Of these, the runs added for the analysis of the shells (methods run: r²SCAN) used 49 vCPU-minutes.", "Of these, the runs added for the analysis of the Fermi level (methods run: r²SCAN) used 45 vCPU-minutes.", "A calculation may also rest on runs that weren't added for it."]}}